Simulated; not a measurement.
{"formula": "La6ZnBi2", "space_group": "P-62m", "property": "a calculation that gave no result", "of": {"calculation": "magnetocrystalline anisotropy", "settings": {"functional": "r2SCAN", "self-consistent": false}}, "method": {"name": "magnetocrystalline anisotropy, for the crystal as relaxed in r²SCAN+rVV10", "program": "dft"}, "notes": ["The remaining notes are on the crystal's structure and ground state.", "r²SCAN+rVV10 can give a metal moments that are too large, or that the real one lacks, and can choose the wrong order."], "structure": {"cell": {"a": 8.767, "c": 4.536}, "sites": [["La", "3f", 0.4152, 0, 0], ["La", "3g", 0.7603, 0, 0.5], ["Zn", "1a", 0, 0, 0], ["Bi", "2d", "1/3", "2/3", 0.5]], "relaxed_in": "r²SCAN+rVV10", "starting_structure": "a calculated one from the Alexandria database"}, "ground_state": {"method": "r²SCAN+rVV10", "program": "dft", "energy_above_hull_meV_per_atom": 18, "magnetic_order": "ferromagnetic"}, "notes_on_the_results": {"notes": ["The anisotropy is not settled, since the spins' response to spin–orbit coupling could not be solved."]}, "run_times": {"this_calculation": ["r²SCAN single point with force-theorem magnetic anisotropy, stopped by an error, 2 runs (9 atoms, 200 k-points, spin-polarised): 91 s to 2.0 min each on 16 vCPUs (AMD EPYC)."]}}